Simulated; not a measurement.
{"formula": "Y2W3O12", "space_group": "Pbcn", "property": "point defect", "of": {"defect": "F on O's site", "site": ["O", "8d", 0.236, 0.18, 0.4794]}, "method": {"name": "HSE06 supercell at one k-point, with the atoms held where r²SCAN left them after a search in PBEsol, and corrected for its size", "program": "VASP 6.6.1, with our DFT code for the band gap and the permittivities, and pydefect 0.10.1 for the correction", "known_error": "Twenty donors' levels were 0.13 eV from measured ones on average, but the eight deeper than 0.1 eV were 0.3 off and the worst 1.2."}, "notes": ["Only the nearest neighbours are listed, so longer bonds may be left out.", "The remaining notes are on the crystal's structure and ground state.", "A real form can lie above another if it is made at high pressure or temperature. DFT can also misrank two forms, as r²SCAN puts rutile above anatase, and hcp Co above bcc.", "In a wide-gap oxide of Ti, V, Nb, Ta, Mo or W, the gap in r²SCAN is typically 0 to 15% below the measured edge of absorption, by our tests."], "caution": "Some of these results are doubtful; see the notes after them.", "values": {"host_band_gap_eV": 6.16, "stable_charges": [1, 0, -1], "transition_levels": [{"charges": "+1/0", "above_valence_band_eV": 4.23, "below_conduction_band_eV": 1.93}, {"charges": "0/-1", "above_valence_band_eV": 5.4, "below_conduction_band_eV": 0.75}]}, "structure": {"cell": {"a": 14.05, "b": 10.05, "c": 10.158}, "sites": [["Y", "8d", 0.1179, 0.2508, 0.032], ["W", "4c", 0, 0.5256, 0.25], ["W", "8d", 0.143, 0.1085, 0.3844], ["O", "8d", 0.0329, 0.1802, 0.431], ["O", "8d", 0.0616, 0.3727, 0.8646], ["O", "8d", 0.0831, 0.4232, 0.1662], ["O", "8d", 0.139, 0.0658, 0.9121], ["O", "8d", 0.1627, 0.1394, 0.2145], ["O", "8d", 0.236, 0.18, 0.4794]], "relaxed_in": "r²SCAN", "starting_structure": "a calculated one from the Materials Project"}, "ground_state": {"method": "r²SCAN", "program": "our DFT code", "energy_above_hull_meV_per_atom": 17, "magnetic_order": "none"}, "notes_on_the_results": {"notes": ["Charges from +1 to −1 were calculated, in a supercell of 68 atoms whose images lie 10.1 Å apart. There, at one mean-value k-point, away from Γ, VASP relaxed eleven defect structures with PBEsol, and then, with r²SCAN, the best at each charge that the defect held. A relaxation stops, often at its first step in the second functional, once it is predicted to gain under 4 meV more in the first or 8 meV in the second, and that gain is counted. One that runs out of steps may have up to 50 meV left. The size correction (after Kumagai and Oba) uses a static permittivity of 5.9 to 6.3 by axis. Of three sites it is on the one that is lowest at a charge of +1, by 0.00 and 0.06 eV in PBEsol. Its other charges were started only there, and on another site its levels may differ. Of the six sites that O has, only three were calculated.", "VASP then ran HSE06 on three of the defect's structures and on the perfect cell, with the atoms held. Those are the states that were stable in r²SCAN or might become so, and the hybrid hasn't tested any other charge. The valence-band top is the perfect cell's highest level, moved by r²SCAN's step from its k-point to the true top, and the gap of 6.2 eV is HSE06's by our DFT code. These values leave out spin–orbit coupling, which narrows the ground state's gap by 0.02 eV.", "As the Fermi level rises through the gap, the defect's charge goes from +1 to 0, then −1. (+1/0) lies 4.23 eV above the valence-band top and 1.93 eV below the conduction-band bottom. (0/−1) lies 5.40 eV above the valence-band top and 0.75 eV below the conduction-band bottom.", "Counting from the valence-band top, the study from r²SCAN's energies, in the same gap, has (+1/0) at 4.26 eV; (0/−1) at 5.29 eV.", "At a charge of +1, it has 1 W at 1.89 Å and 1 Y at 2.40 Å, where O had 1 W at 1.78 Å and 1 Y at 2.23 Å. At a charge of 0, with one unpaired electron and 86% of the atoms' spin on one W, it has 1 W at 2.02 Å and 1 Y at 2.29 Å, where O had 1 W at 1.78 Å and 1 Y at 2.23 Å, and lies 0.5 Å off the site. At a charge of −1, it has 1 W at 2.13 Å and 1 Y at 2.23 Å, where O had 1 W at 1.78 Å and 1 Y at 2.23 Å, and lies 1.1 Å off the site.", "In the study in r²SCAN, the last electron at a charge of −1 is bound hardly more deeply, if at all, than one that traps itself in the perfect crystal, which gains 0.78 eV with its self-interaction avoided. So it may belong or pass to the host, and that charge may not be stable. In such a compound of W, HSE06's gap may be too wide as well as too narrow, and the levels' depths err with it.", "The remaining notes are on the crystal's structure and ground state.", "The crystal lies 17 meV per atom above another structure of this formula, one built by analogy in space group C2/c."]}, "run_times": {"this_property": ["Our DFT code, r²SCAN single point (68 atoms, 8 k-points): 15 s on 16 vCPUs (AMD EPYC).", "Our DFT code, HSE06 single point with band energies (68 atoms, 4 k-points, bands at 3 k-points): 12 min on 32 vCPUs (AMD EPYC).", "Our DFT code, r²SCAN single point with band energies (68 atoms, 18 k-points, bands at 4 k-points): 21 s on 16 vCPUs (AMD EPYC).", "Our DFT code, r²SCAN DFPT Γ-point phonons, permittivity and Born charges with their ground state (68 atoms, 8 k-points, further k-points of its own for the field's response): 7.8 min on 16 vCPUs (AMD EPYC).", "pydefect, finite-size charge corrections, 12 runs: 2 to 4 s each on 4 vCPUs (Intel Xeon), summing to 36 s.", "Its runs, timed or not, include those on the perfect crystal, and the semilocal search for the defect's structures."]}}